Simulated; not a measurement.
{"title": "Selective deposition: WCl₅ [tungsten pentachloride] on a layer of the inhibitor SiMe₃(NMe₂) [(dimethylamino)trimethylsilane] on bare W(110)", "layer": {"each_molecule_binds_by": "SiMe₃(NMe₂) → SiC₅H₁₄N* + ½ H₂", "molecules_in_the_full_cell": 3, "molecules_per_nm2": 2.0, "note": "The layer is taken as given here, whether or not it would form and last at a process's temperature."}, "notation": "A star marks what is bound to the surface, and an inhibitor's group is written as its formula in square brackets.", "series": [{"series": "Selective deposition: WCl₅ [tungsten pentachloride] on a layer of SiMe₃(NMe₂) [(dimethylamino)trimethylsilane] on each surface", "what_changes": "the surface"}, {"series": "Selective deposition: each precursor on a layer of SiMe₃(NMe₂) [(dimethylamino)trimethylsilane] on bare W(110)", "what_changes": "the precursor"}, {"series": "Selective deposition: WCl₅ [tungsten pentachloride] on a layer of each inhibitor on bare W(110)", "what_changes": "the inhibitor"}], "method": {"slab": "The slab was cut from the bulk crystal, with 4 atomic layers. The lowest 2 are held at the bulk's places. Its pattern was then repeated in a wider cell. Learned potentials proposed the layer's packing. For this record DFT relaxed all but the 42 held atoms of the slab's 147 (W₈₄Si₃C₁₅H₄₂N₃), in a periodic cell of 12.94 by 12.94 Å at 118° (1.48 nm²) that is 27.5 Å high. Those atoms and that height are the full layer's.", "dft": "Plane-wave PAW DFT, with a cutoff of 510 eV (around which the plane waves fade out), a 2×2 mesh of k-points shifted from Γ by 0.5 and 0.5 of a step, Gaussian smearing of 0.2 eV and a dipole correction. Each gas is one molecule in a box, at the same cutoff. Structures were converged on r²SCAN+rVV10's own forces, to 0.05 eV/Å, or at worst 0.1, unless a doubt says otherwise, by our optimiser, in which a learned potential only chooses the next point. Each energy is then a single point with a search for lower electronic states, magnetic ones included. The values in optB88-vdW and rev-vdW-DF2 are such single points on r²SCAN+rVV10's structures, and not those methods' own minima or saddles.", "search": "The structures were proposed by the potential PET-MAD (PET-MAD-S 1.6, learned from r²SCAN without spin), with D3(BJ) added. For binding, the whole precursor was dropped on the layer from up to 32 starts, and the lowest were briefly annealed with the layer. A reaction's own start counts as bound too, unless the potential's way in to it has a hump that would hinder it. A lower start behind such a hump is noted, or listed as a reaction if it binds by over 1.8 eV. Each search's energies count from the lowest, in DFT, of a few forms of the layer alone, among them any lower one that it had itself made. These reactions were searched, unless a note says otherwise: the sort that is fastest on the clean face and up to two others, at the roomiest places that the layer leaves, and the likeliest of a few sorts of attack on the inhibitor. For each, the precursor was lowered into the layer from up to 32 starts, held with its bonds half made, and annealed. The lowest structures were climbed to saddles, or scanned along those bonds. Where the top was low, the precursor was also drawn back out by stages, to look for a higher point on its way in. DFT then converged the best path's top and its products, but didn't follow the path between them. A saddle has a negative curvature in DFT along the reacting bonds, and may have soft unstable motions besides. Where none was reached, the top is a structure that springs held, without the springs' energy, which can lie above or below the true saddle. Where the way in has a top too, the values are for the one whose free energy at 500 K is estimated to be higher, and each rate takes whichever is higher by its own method and temperature. A second learned potential also annealed some of the best structures, and its structure is used where DFT found that clearly lower. A lower pose or path, or another reaction altogether, may exist.", "warnings": "The optimiser's points go through the program's interface for dynamics, which can warn of a trajectory's energy whenever the search jumps to an unrelated structure. A real change of electronic state at a given structure shows against its single point, and is then listed as a doubt.", "states": "All of these are r²SCAN+rVV10's, unless a key names another method. An atom's number is its place in the cell, and a bonded neighbour is any atom within about 1.3 times the sum of the covalent radii, which at a saddle can be a mere contact. Energies count from the surface before the step, with any arriving gas far away. Atoms' moments are Hirshfeld's. The dipole is the whole cell's, and is positive where its positive end is on top. The room above a site is the mean distance to the inhibitors' nearest heavy atom from points 1.5, 3 and 4.5 Å above it, each counted up to 6 Å. Positions are those of the precursor and the atoms that hold it, with the vacuum along +z.", "rates": "Rates are by transition-state theory, from each named method's energies on r²SCAN+rVV10's structures, with a value for each temperature. The spread is the range of the methods' logarithms. rev-vdW-DF2 and optB88-vdW are close kin, so their agreement shows little. Gases are ideal, with their translation, rigid rotation, symmetry number and spin. Vibrations from the clean face are r²SCAN+rVV10's harmonic ones for the same sort of state without the inhibitor, so they leave out any entropy that crowding takes. Estimated vibrations come from a rule of ours, which turns a gas's rigid motions into soft vibrations and is fitted to calculated ones, so their prefactors are only typical ones. On 919 calculated states, most of them outside that fit, it misses the free energy's thermal part by 12% on average (about 13-fold in a rate at 280 °C), and by far more with bulky ligands, so it's shifted to match a like calculated state where there is one. Every site is taken to cover 0.2 nm², to match the calculated one, to ignore its neighbours and to trap each molecule that strikes it while it's empty. Desorption follows from that by detailed balance. “At once” marks a constant over kT/h, about 10¹³ s⁻¹, where this theory fails and no spread is given. A reaction's rate is how fast an unreacted site is converted for good, if that were its only reaction. A product can fall back until its by-product leaves, or until a further step uses it up, which is assumed to take a second. Only the time that a site spends unreacted is counted, so a rate can exceed that step's. The rate includes the wait for a molecule, so it can't exceed the collisions, and methods that all reach that limit may still differ on the barrier. Tunnelling, other conformers and a weakly bound molecule's free gliding are left out, so the spread isn't the whole error. These are single steps on an ideal face, and not rates of growth."}, "known_errors": ["A second check judged r²SCAN+rVV10's mean errors by pass marks that we fixed beforehand. Its measurements are mostly of small molecules, and its desorptions mostly of weakly bound ones, near 200 K. The 55 free-energy barriers to desorption from metals were 22% off, mostly too high, which passes, but is no better than guessing one value for all (rev-vdW-DF2 was 30% off, mostly too low, and misses). Without Au and Ag r²SCAN+rVV10's error is 32%, which would miss. The 31 on bare oxides and graphite were 18% off, which passes (rev-vdW-DF2 was 29% off, and misses). The 20 prefactors of desorption were 1.5 decades off, mostly too high, which only just passes, but is no better than guessing one value for all. The 16 free-energy barriers to a first reaction on metals were 26% off, mostly too low, which misses (rev-vdW-DF2 was 26% off, mostly too low, and misses). The 14 free-energy barriers to a layer's decomposition on metals were 51% off, mostly too high, which misses, and is no better than guessing one value for all (rev-vdW-DF2 was 50% off, and misses). The worst was four times too high, in a perfect layer that left its fragments no free site, and 3 more layers gave no value. The 10 chances that a precursor reacts at a collision were 4.2 decades off, too high in 8, which misses, and is no better than guessing one value for all (rev-vdW-DF2 was 4.0 decades off, too high in 8, and misses). About half of those references are our estimates from the dose that saturates a face, whereas the calculation is for its best site. The 12 chances that H₂ or CH₄ reacts at a collision with a metal were 1.6 decades off, too high in 12, which passes (rev-vdW-DF2 was 1.0 decades off, too high in 10, and passes). The 43 full layers' densities were 27% off, which misses. On metals the outcome was right for 42 of 43 molecules that react on heating, and 18 of 27 that leave whole, which misses. Another 5 of its slowest cases hadn't ended. No rate was checked for a precursor of Mo, Ru or Hf, on a native oxide, or for any precursor on a layer.", "The layer is one packing in a small periodic cell, on an ideal slab, and a missing molecule repeats in every cell. A real layer has a range of gaps, and boundaries and dirt, and can spread aside to make room. A co-reactant can also change it, as by hydrolysing a silane's remaining ligands. So these numbers don't say whether a real film grows. No barrier in a layer has been checked against a measurement.", "Forty cases on layers were searched again, from another seed and with twice the effort. In r²SCAN+rVV10, 76 bound states moved by 0.06 eV on average (5% of the binding), and three were lower by 0.2 to 0.9 eV. 126 reactions' tops moved by 0.15 eV (13% of their mean distance from the gas's level): 12 were lower by 0.2 to 1.3 eV, and 14 higher by 0.2 to 1.0. Both searches share their potentials and their rules for sites, and can miss the same path.", "Outside the rates, energies are electronic ones, extrapolated to no smearing, with no zero-point, thermal or entropy terms and no spin–orbit coupling. They hold for this slab and coverage, and the slab's size wasn't varied for this case.", "These are calculated steps on ideal slabs, and no forecast of whether or where a film grows, even where the methods agree. A rule that we built on such steps called 22 of 50 published cases of selective deposition rightly (44%), where always saying “no selectivity” gets 25."], "on_the_layer_with_one_molecule_missing": {"the_layer_alone": {"room_above_the_roomiest_site_Å": 4.3, "work_function_eV": 3.26, "dipole_e_Å": 1.46}, "binding": {"value": {"quantity": "adsorption energy of the whole precursor, which is negative where it binds", "eV": {"r²SCAN+rVV10": -6.71, "optB88-vdW": -6.19, "rev-vdW-DF2": -6.24}, "agreement": "The slab's 3 methods with dispersion agree on the sign, and span 0.52 eV, or 8% of r²SCAN+rVV10's value."}, "held_by": "bonding of its W to the face's W and bonding of its Cl to the face's W", "shortest_distances_Å": {"its Cl to the face's W": 2.46, "its W to the face's W": 2.65}, "height_of_its_W_above_the_undisturbed_layer's_highest_heavy_atom_Å": -2.7, "bader_charge_of_the_bound_molecule_e": -2.0}, "reactions": [{"sort": "scission of its W–Cl bond", "equation": "WCl₅ → WCl₄* + Cl*, where the product has changes beyond this equation (1 more Cl parted from the W)"}], "not_searched": ["No further reaction was searched, since in the learned potential the precursor reacts freely with the face itself."], "note_on_the_rates": "The bound precursor hardly leaves at these temperatures, so its metal is taken up however slowly it then reacts.", "rates": {"celsius": [250, 400, 550], "gas_pressure_Pa": 10, "log10_collisions_with_a_site_per_second": [4.1, 4.0, 4.0], "the_whole_molecule": {"vibrations": "estimated", "entropy_of_adsorption_J_per_mol_K_at_400_C_and_1_bar": -187, "desorption": {"log10_prefactor_per_second_at_400_C": 17.6, "arrhenius_activation_energy_eV_at_400_C": {"r²SCAN+rVV10": 6.57, "rev-vdW-DF2": 6.1, "optB88-vdW": 6.05}, "log10_rate_constant_per_second": {"r²SCAN+rVV10": [-45.8, -31.6, -22.7], "rev-vdW-DF2": [-41.3, -28.1, -19.8], "optB88-vdW": [-40.8, -27.7, -19.5], "spread": [5.0, 3.9, 3.2]}}, "log10_share_of_sites_taken_if_it_did_not_react": {"r²SCAN+rVV10": [0.0, 0.0, 0.0], "rev-vdW-DF2": [0.0, 0.0, 0.0], "optB88-vdW": [0.0, 0.0, 0.0], "spread": [0.0, 0.0, 0.0]}}, "reactions": [{"equation": "WCl₅ → WCl₄* + Cl*, where the product has changes beyond this equation (1 more Cl parted from the W)"}]}}, "run_times": ["annealing of the layer with the learned potential PET-MAD and D3(BJ), 2 runs (126 to 147 atoms): 424 to 437 s each on 16 vCPUs (AMD EPYC).", "search for the precursor's poses on the layer with the learned potential PET-MAD and D3(BJ), 2 runs (132 to 153 atoms): 620 to 750 s each on 16 vCPUs (AMD EPYC).", "search for the precursor's reaction in the layer with the learned potential PET-MAD and D3(BJ), 2 runs (132 to 153 atoms): 2,343 to 4,966 s each on 16 vCPUs (AMD EPYC).", "r²SCAN+rVV10 relaxation of a molecule in the DFT code, with the learned potential PET-MAD choosing the steps (6 atoms): 146 s on 8 vCPUs (AMD EPYC).", "r²SCAN+rVV10 single point of a molecule in the DFT code, with a search for lower electronic states (6 atoms): 61 s on 8 vCPUs (AMD EPYC).", "r²SCAN+rVV10 relaxation, with the learned potential PET-MAD choosing the steps, 7 runs (132 to 153 atoms): 289 to 3,826 s each on 32 vCPUs (AMD EPYC, Intel Xeon).", "anneals by molecular dynamics, and relaxations with a learned potential, and not DFT, 4 runs (132 to 153 atoms): 63 to 218 s each on one shared H100.", "r²SCAN+rVV10 relaxation, with the learned potential PET-MAD choosing the steps, 3 runs (126 to 147 atoms): 56 to 423 s each on 16 vCPUs (AMD EPYC).", "r²SCAN+rVV10 single point, with a search for lower electronic states, 2 runs (126 to 147 atoms): 612 to 1,089 s each on 16 vCPUs (AMD EPYC, Intel Xeon).", "r²SCAN+rVV10 single point, with a search for lower electronic states, 6 runs (132 to 153 atoms): 325 to 1,564 s each on 32 vCPUs (AMD EPYC, Intel Xeon).", "r²SCAN+rVV10 search for a saddle in the DFT code, with the learned potential PET-MAD choosing the steps, 2 runs (132 to 153 atoms): 2,153 to 13,363 s each on 32 vCPUs (Intel Xeon).", "rev-vdW-DF2 single point, with a search for lower electronic states, 5 runs (126 to 153 atoms): 476 to 806 s each on 16 vCPUs (AMD EPYC, Intel Xeon).", "optB88-vdW single point, with a search for lower electronic states, 5 runs (126 to 153 atoms): 369 to 619 s each on 16 vCPUs (AMD EPYC, Intel Xeon).", "rev-vdW-DF2 single point of a molecule in the DFT code, with a search for lower electronic states (6 atoms): 58 s on 8 vCPUs (AMD EPYC).", "optB88-vdW single point of a molecule in the DFT code, with a search for lower electronic states (6 atoms): 58 s on 8 vCPUs (AMD EPYC).", "rev-vdW-DF2 single point, with a search for lower electronic states, 3 runs (132 to 153 atoms): 251 to 825 s each on 32 vCPUs (AMD EPYC, Intel Xeon).", "optB88-vdW single point, with a search for lower electronic states, 3 runs (132 to 153 atoms): 220 to 1,047 s each on 32 vCPUs (AMD EPYC, Intel Xeon)."]}